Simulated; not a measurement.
{"formula": "BiICl4", "space_group": "C2/c", "property": "spin–orbit splittings at the band edges", "method": {"name": "r²SCAN with spin–orbit coupling", "program": "dft", "known_error": "In our tests on 11 semiconductors with no atom heavier than tellurium, r²SCAN's split-off energies were typically 5% under the measured ones (in Carrier and Wei, arXiv:cond-mat/0403409), while its gaps are usually too narrow, and its spin splittings have had only one test against measurement (Sakano et al., arXiv:1205.3005)."}, "notes": ["The bands, and so the gap, were made self-consistent with spin–orbit coupling, with no atom moved.", "The crystal has an inversion, which with time reversal keeps every level twofold, so no band's spins are split.", "Coordinates of k are in the reciprocal axes of the conventional cell.", "The remaining notes are on the crystal's structure and ground state.", "The gap of a halide in r²SCAN+rVV10 is typically 25 to 35% too narrow, by our tests.", "With spin–orbit coupling a gap in r²SCAN+rVV10 is usually too narrow, so it needn't be nearer the real one than the gap without."], "caution": "The crystal's structure or ground state is in some doubt; see the notes after the results.", "values": {"r²SCAN_gap_without_the_coupling_eV": 2.51, "r²SCAN_gap_with_the_coupling_eV": 1.88, "valence_top_at": "near k = (0.46, 0.04, 0.46)", "conduction_bottom_at": "near k = (0.54, 0.04, −0.02)", "valence_spin_splitting_meV": 0, "valence_spin_splitting_coefficient_α_eV_Å": 0, "conduction_spin_splitting_meV": 0, "conduction_spin_splitting_coefficient_α_eV_Å": 0}, "structure": {"cell": {"a": 5.983, "b": 19.847, "c": 6.654, "beta": 92.77}, "sites": [["Bi", "4e", 0, 0.0621, 0.25], ["I", "4e", 0, 0.6653, 0.25], ["Cl", "8f", 0.2544, 0.0319, 0.5969], ["Cl", "8f", 0.1699, 0.1616, -0.0109]], "relaxed_in": "r²SCAN+rVV10", "starting_structure": "a calculated one from the Alexandria database"}, "ground_state": {"method": "r²SCAN+rVV10", "program": "dft", "energy_above_hull_meV_per_atom": 56, "magnetic_order": "none"}, "notes_on_the_results": {"notes": ["Without the coupling, the valence edge at the zone-boundary point k = (0, 1, 0) has three levels within 623 meV. With it, the second pair of levels there lies 369 meV lower than the first, and the third 834 meV lower. The closest fit to one threefold level has a split-off energy of 508 meV. That doesn't count as a value, since levels so far apart may be unrelated, and fit by chance.", "Without the coupling, the conduction edge isn't a threefold level that lies clear of the other bands, so it gets no split-off energy.", "The remaining notes are on the crystal's structure and ground state.", "The crystal's relaxation moved far from the starting structure."]}, "run_times": {"this_property": ["r²SCAN single point, 2 runs (12 atoms): 20 s (36 k-points) and 46 s (108 k-points) on 4 vCPUs (Intel Xeon).", "r²SCAN single point with band energies (12 atoms, 36 k-points, bands at 82 k-points): 20 s on 16 vCPUs (Intel Xeon).", "r²SCAN single point with band energies, 2 runs (12 atoms, 36 k-points): 34 s (bands at 24 k-points) and 42 s (bands at 35 k-points) on 4 vCPUs (Intel Xeon).", "r²SCAN+SOC single point with band energies (12 atoms, 36 k-points, with a search for the band edges over many further k-points): 16 s on 16 vCPUs (Intel Xeon).", "Together these used 19 vCPU-minutes."]}}